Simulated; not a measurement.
{"formula": "Mn4Pd5Zn", "space_group": "P4/mmm", "property": "magnetocrystalline anisotropy and orbital moments", "method": {"name": "r²SCAN with spin–orbit coupling, in the projected form, by second variation, summed by tetrahedra", "program": "dft", "known_error": "On 20 ferromagnetic metals in our tests, given their measured structures and orders, it had the measured easy direction for 16 and the anisotropy constant within a factor of two for 10, but another order can reverse its sign. r²SCAN has no unique form for spins that can tilt. On 60 random magnets with small cells, in the DFT code but with smearing, older PAW data and coarser k-meshes, the spin–orbit part in its multicollinear form, which we trust less, differed from the projected form's by a median of 21%, and had the other sign for 6. In the projected form, second variation came within 10% of self-consistent runs for 56 of the 58 of those that had both."}, "notes": ["The anisotropy is for 0 K, and includes the dipolar energy. We haven't tested the orbital moments against measurements.", "The remaining notes are on the crystal's structure and ground state.", "r²SCAN can give a metal moments that are too large, or that the real one lacks, and can choose the wrong order.", "r²SCAN's large moments on Mn made several metals' volumes over 5% too large in our tests."], "caution": "The crystal's structure or ground state is in some doubt; see the notes after the results.", "values": {"anisotropy_constant_MJ_per_m3": -0.28, "anisotropy_energy_meV_per_magnetic_atom": -0.064, "easy_plane_at_right_angles_to": "c", "direction_is_clear_of_the_k_point_error": true, "orbital_moments_μB": {"spins along c": {"Mn1": 0.011, "Mn2": 0.011}, "spins along a": {"Mn1": 0.009, "Mn2": 0.011}}}, "structure": {"cell": {"a": 2.858, "c": 17.805}, "sites": [["Mn", "2g", 0, 0, 0.1014], ["Mn", "2g", 0, 0, 0.3043], ["Pd", "1c", 0.5, 0.5, 0], ["Pd", "2h", 0.5, 0.5, 0.2025], ["Pd", "2h", 0.5, 0.5, 0.4051], ["Zn", "1b", 0, 0, 0.5]], "relaxed_in": "r²SCAN", "starting_structure": "a calculated one from the Alexandria database"}, "ground_state": {"method": "r²SCAN", "program": "dft", "energy_above_hull_meV_per_atom": 0, "magnetic_order": "antiferromagnetic"}, "notes_on_the_results": {"notes": ["In the calculated order, spins are opposed in all of the Mn1–Mn1 pairs at 2.86 Å and in all of the Mn2–Mn2 pairs at 2.86 Å. An element's sites are numbered as they come in the structure. The real crystal's pattern can be another.", "Spin–orbit coupling is added to the collinear state by second variation. In r²SCAN the spin moments within atomic spheres are Mn1 ±4.13, Mn2 ±4.11 μB.", "The spins lie in the plane at right angles to c. Along c they cost 0.064 meV per magnetic atom more, so K = −0.284 MJ/m³, to within about 0.012 from the k-points and how they are summed.", "In meV per magnetic atom, the energy along a less that along c is made of −0.172 from spin–orbit coupling in second variation with smearing, +0.003 from removing the smearing and +0.105 from the dipolar fields between the atoms (without a sample's shape). Half the change in each element's spin–orbit energy is Mn −0.103, Pd −0.066, Zn +0.002. That splits what two elements cause together equally between them, and would add up to the first part if second order were exact.", "Orbital moments are means over a site's atoms, projected on orthogonalised (Löwdin) atomic orbitals, in second variation, and positive where parallel to the atom's spin.", "The dipolar part is summed over the spin density of the run without spin–orbit coupling. It leaves out each atom's field on itself, taking an atom to be all the points that lie nearest to it.", "In its projected form, r²SCAN sees the spin density only along the direction that is being tested, so a tilt of the spins away from that direction has no exchange field.", "The finest k-mesh has 1,944 points. The directions' energies are summed on it by tetrahedra, which have no smearing but converge more slowly with the k-mesh. The density, the spin and orbital moments and the elements' shares have a Gaussian smearing of 0.1 eV. The PAW data and the cutoff, of 528 eV, are the defaults of the DFT code.", "The remaining notes are on the crystal's structure and ground state.", "The crystal's relaxation moved far from the starting structure."]}, "run_times": {"this_property": ["r²SCAN single point (20 atoms, 243 k-points, spin-polarised): 38 s on 8 vCPUs (Intel Xeon).", "NumPy and SciPy, dipolar sum over the spin density: 14 s on 8 vCPUs (Intel Xeon).", "r²SCAN single point with force-theorem magnetic anisotropy, continued from the converged state (20 atoms, 243 k-points, 1,944-point k-mesh for the non-self-consistent bands, spin-polarised): 9.4 min on 8 vCPUs (Intel Xeon).", "Together these used 82 vCPU-minutes."]}}